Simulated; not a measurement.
{"formula": "CuSc2Se4", "space_group": "Fd-3m", "property": "band gap", "method": {"name": "HSE06, without phonons or spin–orbit coupling", "program": "dft", "known_error": "In our tests HSE06 closed several narrow gaps, of up to 0.3 eV, and an optical one of 0.75 eV. A zero can also be false where the real crystal has a lower symmetry."}, "notes": ["The calculation keeps the crystal's symmetry, so it could miss a gap that needs orbitals or charges to order, or atoms to pair."], "structure": {"origin_choice": 2, "cell": {"a": 10.884}, "sites": [["Cu", "8a", 0.125, 0.125, 0.125], ["Sc", "16d", 0.5, 0.5, 0.5], ["Se", "32e", 0.2526, 0.2526, 0.2526]], "relaxed_in": "r²SCAN", "starting_structure": "a calculated one from the Open Quantum Materials Database"}, "values": {"band_gap_eV": 0.0}, "ground_state": {"method": "r²SCAN", "program": "dft", "energy_above_hull_meV_per_atom": 51, "band_gap_eV": 0.0, "magnetic_order": "none"}, "run_times": {"this_property": ["HSE06 single point with band energies (14 atoms, 4×4×4 k-mesh, bands at 2 k-points): 94 s on 16 vCPUs (AMD EPYC).", "HSE06 single point (14 atoms, 4×4×4 k-mesh): 48 s on 16 vCPUs (AMD EPYC).", "Together these used 38 vCPU-minutes."]}}